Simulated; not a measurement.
{"formula": "C12H12Cl2CoN2", "space_group": "P-1", "property": "Bader charges", "method": {"name": "r²SCAN+rVV10, with Bader's analysis of the density", "program": "our DFT code", "known_error": "In our tests on over 100 crystals, our DFT code's and VASP's mean charges of an element differed by 0.01 e in the median, and by about 0.3 e at most, in perchlorates, where our DFT code's match a calculation with all the electrons."}, "notes": ["Sites are numbered by element in the order of the structure's list, and are given only where an element's atoms differ by 0.05 e or more.", "A Bader charge is not an oxidation state: in a salt it's usually smaller, and in an alloy it also counts how the atoms share the space.", "Our own script averages the atoms' charges, and gives any maximum of the density on a bond between two like atoms of a non-metal or metalloid to those atoms.", "The remaining notes are on the crystal's structure and ground state.", "Without a U, the gap in r²SCAN+rVV10 of a compound with moments on an open d shell can be several times too narrow.", "r²SCAN+rVV10 can choose the wrong magnetic order, or give one to a crystal that really has none."], "caution": "The crystal's structure or ground state is in some doubt; see the notes after the results.", "values": {"mean_charges_e": {"N": -1.36, "H": 0.07, "Co": 1.21, "C": 0.17, "Cl": -0.69}, "charges_of_unlike_sites_e": {"H1": 0.1, "H2": 0.08, "H3": 0.09, "H4": 0.04, "H5": 0.1, "H6": 0.13, "H7": 0.04, "H8": 0.08, "H9": 0.03, "H10": 0.06, "H11": 0.09, "H12": 0.06, "C1": -0.01, "C2": 0.53, "C3": 0.53, "C4": -0.02, "C5": -0.01, "C6": 0.02, "C7": 0.5, "C8": -0.03, "C9": -0.02, "C10": -0.01, "C11": 0.5, "C12": 0.01}, "mean_basin_volumes_Å3": {"N": 13.6, "H": 6.5, "Co": 12.2, "C": 10.3, "Cl": 32.9}}, "structure": {"cell": {"a": 5.283, "b": 8.732, "c": 13.589, "alpha": 86.93, "beta": 82.76, "gamma": 86.62}, "sites": [["N", "2i", 0.1401, 0.1797, 0.334], ["N", "2i", 0.2311, 0.8844, 0.1849], ["H", "2i", 0.0225, 0.9602, 0.8768], ["H", "2i", 0.0172, 0.7151, 0.7853], ["H", "2i", 0.0476, 0.7676, 0.4248], ["H", "2i", 0.1646, 0.5575, 0.9065], ["H", "2i", 0.2258, 0.1553, 0.9612], ["H", "2i", 0.2686, 0.0853, 0.4627], ["H", "2i", 0.2659, 0.4171, 0.9929], ["H", "2i", 0.2853, 0.5032, 0.1595], ["H", "2i", 0.3106, 0.5045, 0.423], ["H", "2i", 0.342, 0.5579, 0.6844], ["H", "2i", 0.467, 0.7142, 0.2406], ["H", "2i", 0.4672, 0.3565, 0.5701], ["Co", "2i", 0.3897, 0.0511, 0.2465], ["C", "2i", 0.012, 0.6567, 0.0923], ["C", "2i", 0.0291, 0.7221, 0.705], ["C", "2i", 0.0411, 0.9198, 0.1296], ["C", "2i", 0.0479, 0.7511, 0.5045], ["C", "2i", 0.0724, 0.1898, 0.9173], ["C", "2i", 0.0992, 0.4652, 0.9596], ["C", "2i", 0.1294, 0.1656, 0.4335], ["C", "2i", 0.2095, 0.6207, 0.1504], ["C", "2i", 0.2115, 0.6345, 0.6474], ["C", "2i", 0.2243, 0.6478, 0.5442], ["C", "2i", 0.3129, 0.7364, 0.1952], ["C", "2i", 0.4158, 0.5594, 0.475], ["Cl", "2i", 0.3476, 0.069, 0.6556], ["Cl", "2i", 0.4771, 0.7901, 0.8813]], "relaxed_in": "r²SCAN+rVV10", "starting_structure": "a measured one from the Crystallography Open Database"}, "ground_state": {"method": "r²SCAN+rVV10", "program": "our DFT code", "energy_above_hull_meV_per_atom": 182, "magnetic_order": "antiferromagnetic", "kind_of_order_is_decided_in_this_method": false}, "notes_on_the_results": {"notes": ["The remaining notes are on the crystal's structure and ground state.", "Its volume ends 6% smaller than in the measured structure from which it began. The calculation leaves out thermal and zero-point expansion.", "The magnetic order is undecided, since the lowest states are too close to rank with confidence."]}, "run_times": {"this_property": ["Our DFT code, r²SCAN+rVV10 single point with Bader charges (58 atoms, 72 k-points, spin-polarised): 4.1 min on 16 vCPUs (AMD EPYC)."]}}